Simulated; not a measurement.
{"material": "β-Al₁.₅Ga₀.₅O₃/β-Al₁.₂₅In₀.₂₅Ga₀.₅O₃ on β-Al₁.₂₅In₀.₂₅Ga₀.₅O₃(010)", "family": "junctions of β-Ga₂O₃'s alloys", "design": {"substrate": "beta-Al1.25In0.25Ga0.5O3", "face": "010", "first": "beta-Al1.5Ga0.5O3", "second": "beta-Al1.25In0.25Ga0.5O3"}, "junction": "β-Al₁.₅Ga₀.₅O₃/β-Al₁.₂₅In₀.₂₅Ga₀.₅O₃ on β-Al₁.₂₅In₀.₂₅Ga₀.₅O₃(010)", "structure": "β-gallia", "substrate": "β-Al₁.₂₅In₀.₂₅Ga₀.₅O₃", "face": "(010)", "method": {"program": "dft", "version": "0.2.0 for most permittivities and relaxations of superlattices", "settings": "PAW at 520 eV. Each layer is relaxed in r²SCAN as a strained bulk crystal. Its band edges are those of a dielectric-dependent hybrid, which is PBE0 with its share of exact exchange set once to the inverse of the layer's electronic permittivity in r²SCAN. r²SCAN adds the shifts from a finer k-mesh and from spin–orbit coupling. The potentials at the atoms of an r²SCAN superlattice line up the two layers, whose middles are held while the interfaces relax, and the barriers are the mean of its two interfaces'."}, "check_against_measurements": {"summary": "The barrier for electrons was compared with 10 measured junctions of β-(Al,Ga)₂O₃ on β-Ga₂O₃ (Bhuiyan et al., 2020, 2021 and 2023; Wakabayashi et al., 2018), each a valence offset from photoemission plus measured gaps, with up to 52% Al, which was rounded to eighths. Its mean error was 0.07 eV in a value and 0.12 eV in a change between two junctions, but nine of the ten come from one laboratory and are uncertain by 0.15 to 0.2 eV, and four are on (100), which isn't offered here since its calculated value depends by up to 0.2 eV on where the alloy's cell is cut. The barrier for holes, on which the type of alignment rests, failed its check, and the face's effect, alloys with In or more Al, other substrates and the gaps are unchecked.", "properties": {"barrier for electrons": {"bar": "met", "least_change_taken_as_resolved": "0.2 eV"}}, "failed": {"barrier for holes": "an error in a change of 0.133 eV, against a bar of 0.06 and 0.125 for predicting no change"}}, "warnings": "An alloy is one small ordered cell, the interfaces are undoped, and the atoms don't vibrate. Whether a layer could be grown, or would relax its strain, separate or take another structure, is untested.", "definitions": "The barrier for electrons is the second layer's conduction edge less the first's, and that for holes is the first's valence edge less the second's. Of the four methods, the last is the result, and the only one that the check against measurements speaks of. The substrate only sets the lattice in the plane. Strain is positive under tension, against a lattice that in an alloy is interpolated linearly between calculated ones.", "barriers_from_the_first_layer_into_the_second_eV": {"r²SCAN": {"electrons": -0.707, "holes": 0.117}, "HSE06": {"electrons": -0.715, "holes": 0.095}, "dielectric-dependent hybrid": {"electrons": -0.775, "holes": 0.004}, "that hybrid with spin–orbit coupling": {"electrons": -0.774, "holes": 0.003}}, "calculated_alignment": "between straddling and staggered, as one barrier is under 0.1 eV", "layers": [{"material": "β-Al₁.₅Ga₀.₅O₃", "is_an_ordered_model_of_an_alloy": true, "strains_along_the_cell_vectors_in_the_plane_percent": [1.34, 2.0], "principal_strains_in_the_plane_percent": [1.2, 2.36], "strain_along_the_growth_percent": -1.23, "mean_bonds_A": {"Al–O": 1.942, "Al–O in tetrahedra": 1.782, "Ga–O in tetrahedra": 1.849}, "electronic_permittivity_r2scan": 3.17, "share_of_exact_exchange": 0.315, "orbitals_of_the_edges_r2scan": {"valence": {"O 2p": 0.979, "Al 3p": 0.01}, "conduction": {"O 2s": 0.29, "O 2p": 0.089, "Al 3s": 0.257, "Al 3p": 0.016, "Ga 4s": 0.338, "Ga 4p": 0.009}}, "gap_eV": {"r²SCAN": 4.242, "HSE06": 5.371, "dielectric-dependent hybrid": 6.802, "that hybrid with spin–orbit coupling": 6.802}, "structure_before_relaxing_A": {"symbols": ["O", "O", "O", "O", "O", "O", "O", "O", "O", "O", "O", "O", "Al", "Al", "Al", "Al", "Al", "Al", "Ga", "Ga"], "cell": [[5.743, 0.0, 0.0], [-2.832424, 11.822437, 0.0], [0.0, 0.0, 2.911014]], "positions": [[0.16438, 1.950702, 0.0], [2.7433, 2.045282, 0.0], [0.071068, 5.863929, 0.0], [2.839507, 5.958508, 0.0], [0.167276, 9.777156, 0.0], [2.746196, 9.871735, 0.0], [4.255719, 0.04729, 1.455507], [1.583488, 3.865937, 1.455507], [4.162408, 3.960516, 1.455507], [-1.251832, 7.861921, 1.455507], [1.327087, 7.9565, 1.455507], [-1.345144, 11.775147, 1.455507], [2.976674, 4.019629, 0.0], [-0.066098, 7.802809, 0.0], [1.350114, 1.89159, 1.455507], [1.560461, 9.930847, 1.455507], [4.310767, 1.064019, 0.0], [-1.400191, 10.758418, 0.0], [0.016021, 4.847199, 1.455507], [2.894555, 6.975238, 1.455507]]}, "structure_after_relaxing_A": {"symbols": ["O", "O", "O", "O", "O", "O", "O", "O", "O", "O", "O", "O", "Al", "Al", "Al", "Al", "Al", "Al", "Ga", "Ga"], "cell": [[5.743, 0.0, 0.0], [-2.832424, 11.822437, 0.0], [0.0, 0.0, 2.905703]], "positions": [[0.179306, 1.844538, 0.0], [2.767397, 2.018535, 0.0], [0.077394, 5.947081, 0.0], [2.833182, 5.875356, -0.0], [0.143178, 9.803902, 0.0], [2.73127, 9.977899, 0.0], [4.249721, 0.069746, 1.452851], [1.582807, 3.794344, 1.452851], [4.127718, 3.955885, 1.452851], [-1.217142, 7.866552, 1.452851], [1.327769, 8.028093, 1.452851], [-1.339145, 11.752691, 1.452851], [2.937984, 3.986078, 0.0], [-0.027408, 7.836359, -0.0], [1.377422, 1.822298, 1.452851], [1.533154, 10.000139, 1.452851], [4.321988, 1.064567, 0.0], [-1.411413, 10.75787, 0.0], [0.005454, 4.833261, 1.452851], [2.905122, 6.989176, 1.452851]]}}, {"material": "β-Al₁.₂₅In₀.₂₅Ga₀.₅O₃", "is_an_ordered_model_of_an_alloy": true, "strains_along_the_cell_vectors_in_the_plane_percent": [0.0, 0.0], "principal_strains_in_the_plane_percent": [-0.0, 0.0], "strain_along_the_growth_percent": -0.13, "mean_bonds_A": {"In–O": 2.125, "Al–O": 1.948, "Al–O in tetrahedra": 1.781, "Ga–O in tetrahedra": 1.836}, "electronic_permittivity_r2scan": 3.3, "share_of_exact_exchange": 0.303, "orbitals_of_the_edges_r2scan": {"valence": {"O 2p": 0.978, "Al 3p": 0.013}, "conduction": {"O 2s": 0.278, "O 2p": 0.116, "In 5s": 0.177, "In 5p": 0.007, "Al 3s": 0.151, "Al 3p": 0.015, "Ga 4s": 0.252}}, "gap_eV": {"r²SCAN": 3.652, "HSE06": 4.751, "dielectric-dependent hybrid": 6.031, "that hybrid with spin–orbit coupling": 6.031}, "structure_before_relaxing_A": {"symbols": ["O", "O", "O", "O", "O", "O", "O", "O", "O", "O", "O", "O", "In", "Al", "Al", "Al", "Al", "Al", "Ga", "Ga"], "cell": [[5.743, 0.0, 0.0], [-2.832424, 11.822437, 0.0], [0.0, 0.0, 3.005]], "positions": [[0.16438, 1.950702, 0.0], [2.7433, 2.045282, 0.0], [0.071068, 5.863929, 0.0], [2.839507, 5.958508, 0.0], [0.167276, 9.777156, 0.0], [2.746196, 9.871735, 0.0], [4.255719, 0.04729, 1.5025], [1.583488, 3.865937, 1.5025], [4.162408, 3.960516, 1.5025], [-1.251832, 7.861921, 1.5025], [1.327087, 7.9565, 1.5025], [-1.345144, 11.775147, 1.5025], [2.976674, 4.019629, 0.0], [-0.066098, 7.802809, 0.0], [1.350114, 1.89159, 1.5025], [1.560461, 9.930847, 1.5025], [4.310767, 1.064019, 0.0], [-1.400191, 10.758418, 0.0], [0.016021, 4.847199, 1.5025], [2.894555, 6.975238, 1.5025]]}, "structure_after_relaxing_A": {"symbols": ["O", "O", "O", "O", "O", "O", "O", "O", "O", "O", "O", "O", "In", "Al", "Al", "Al", "Al", "Al", "Ga", "Ga"], "cell": [[5.743, 0.0, 0.0], [-2.832424, 11.822437, 0.0], [0.0, 0.0, 3.001196]], "positions": [[0.130409, 1.702246, 0.0], [2.687288, 1.820152, 0.0], [0.13884, 6.031019, 0.0], [2.88595, 6.128973, 0.0], [0.145199, 9.82562, 0.0], [2.712962, 9.940873, 0.0], [4.229089, 0.012692, 1.500598], [1.436235, 3.706821, 1.500598], [4.357762, 3.91018, 1.500598], [-1.152271, 7.953292, 1.500598], [1.322707, 8.097132, 1.500598], [-1.391323, 11.657063, 1.500598], [2.949763, 3.999248, 0.0], [-0.001944, 7.915882, 0.0], [1.277611, 1.702987, 1.500598], [1.529037, 9.999212, 1.500598], [4.270187, 0.948864, 0.0], [-1.432675, 10.725604, 0.0], [0.06874, 4.96871, 1.500598], [2.94219, 7.177803, 1.500598]]}}], "superlattice": {"thicknesses_A": {"β-Al₁.₂₅In₀.₂₅Ga₀.₅O₃": 10.5, "β-Al₁.₅Ga₀.₅O₃": 10.2}, "atoms_held": [2, 5, 9, 12, 16, 19, 22, 25, 29, 32, 36, 39, 44, 47, 50, 53, 58, 61, 64, 67, 71, 74, 78, 81, 85, 88, 93, 96, 100, 103, 107, 110, 113, 116, 121, 124, 127, 130, 135, 138], "structure_before_relaxing_A": {"symbols": ["O", "O", "O", "O", "O", "O", "O", "O", "O", "O", "O", "O", "O", "O", "O", "O", "O", "O", "O", "O", "O", "O", "O", "O", "O", "O", "O", "O", "O", "O", "O", "O", "O", "O", "O", "O", "O", "O", "O", "O", "O", "O", "In", "In", "In", "In", "Al", "Al", "Al", "Al", "Al", "Al", "Al", "Al", "Al", "Al", "Al", "Al", "Al", "Al", "Al", "Al", "Al", "Ga", "Ga", "Ga", "Ga", "Ga", "Ga", "Ga", "O", "O", "O", "O", "O", "O", "O", "O", "O", "O", "O", "O", "O", "O", "O", "O", "O", "O", "O", "O", "O", "O", "O", "O", "O", "O", "O", "O", "O", "O", "O", "O", "O", "O", "O", "O", "O", "O", "O", "O", "O", "O", "Al", "Al", "Al", "Al", "Al", "Al", "Al", "Al", "Al", "Al", "Al", "Al", "Al", "Al", "Al", "Al", "Al", "Al", "Al", "Al", "Al", "Ga", "Ga", "Ga", "Ga", "Ga", "Ga", "Ga"], "cell": [[5.743, 0.0, 0.0], [-2.832424, 11.822437, 0.0], [0.0, 0.0, 20.674146]], "positions": [[0.130409, 1.702246, 0.0], [0.130409, 1.702246, 3.001196], [0.130409, 1.702246, 6.002392], [0.130409, 1.702246, 9.003588], [2.687288, 1.820152, 3.001196], [2.687288, 1.820152, 6.002392], [2.687288, 1.820152, 9.003588], [0.13884, 6.031019, 0.0], [0.13884, 6.031019, 3.001196], [0.13884, 6.031019, 6.002392], [0.13884, 6.031019, 9.003588], [2.88595, 6.128973, 3.001196], [2.88595, 6.128973, 6.002392], [2.88595, 6.128973, 9.003588], [0.145199, 9.82562, 0.0], [0.145199, 9.82562, 3.001196], [0.145199, 9.82562, 6.002392], [0.145199, 9.82562, 9.003588], [2.712962, 9.940873, 3.001196], [2.712962, 9.940873, 6.002392], [2.712962, 9.940873, 9.003588], [4.229089, 0.012692, 1.500598], [4.229089, 0.012692, 4.501794], [4.229089, 0.012692, 7.50299], [1.436235, 3.706821, 1.500598], [1.436235, 3.706821, 4.501794], [1.436235, 3.706821, 7.50299], [1.436235, 3.706821, 10.504186], [4.357762, 3.91018, 1.500598], [4.357762, 3.91018, 4.501794], [4.357762, 3.91018, 7.50299], [-1.152271, 7.953292, 1.500598], [-1.152271, 7.953292, 4.501794], [-1.152271, 7.953292, 7.50299], [-1.152271, 7.953292, 10.504186], [1.322707, 8.097132, 1.500598], [1.322707, 8.097132, 4.501794], [1.322707, 8.097132, 7.50299], [-1.391323, 11.657063, 1.500598], [-1.391323, 11.657063, 4.501794], [-1.391323, 11.657063, 7.50299], [-1.391323, 11.657063, 10.504186], [2.949763, 3.999248, 0.0], [2.949763, 3.999248, 3.001196], [2.949763, 3.999248, 6.002392], [2.949763, 3.999248, 9.003588], [-0.001944, 7.915882, 3.001196], [-0.001944, 7.915882, 6.002392], [-0.001944, 7.915882, 9.003588], [1.277611, 1.702987, 1.500598], [1.277611, 1.702987, 4.501794], [1.277611, 1.702987, 7.50299], [1.529037, 9.999212, 1.500598], [1.529037, 9.999212, 4.501794], [1.529037, 9.999212, 7.50299], [1.529037, 9.999212, 10.504186], [4.270187, 0.948864, 0.0], [4.270187, 0.948864, 3.001196], [4.270187, 0.948864, 6.002392], [4.270187, 0.948864, 9.003588], [-1.432675, 10.725604, 3.001196], [-1.432675, 10.725604, 6.002392], [-1.432675, 10.725604, 9.003588], [0.06874, 4.96871, 1.500598], [0.06874, 4.96871, 4.501794], [0.06874, 4.96871, 7.50299], [2.94219, 7.177803, 1.500598], [2.94219, 7.177803, 4.501794], [2.94219, 7.177803, 7.50299], [2.94219, 7.177803, 10.504186], [0.179306, 1.844538, 11.957038], [0.179306, 1.844538, 14.862741], [0.179306, 1.844538, 17.768444], [2.767397, 2.018535, 11.957038], [2.767397, 2.018535, 14.862741], [2.767397, 2.018535, 17.768444], [2.767397, 2.018535, 0.0], [0.077394, 5.947081, 11.957038], [0.077394, 5.947081, 14.862741], [0.077394, 5.947081, 17.768444], [2.833182, 5.875356, 11.957038], [2.833182, 5.875356, 14.862741], [2.833182, 5.875356, 17.768444], [2.833182, 5.875356, 0.0], [0.143178, 9.803902, 11.957038], [0.143178, 9.803902, 14.862741], [0.143178, 9.803902, 17.768444], [2.73127, 9.977899, 11.957038], [2.73127, 9.977899, 14.862741], [2.73127, 9.977899, 17.768444], [2.73127, 9.977899, 0.0], [4.249721, 0.069746, 10.504186], [4.249721, 0.069746, 13.409889], [4.249721, 0.069746, 16.315592], [4.249721, 0.069746, 19.221295], [1.582807, 3.794344, 13.409889], [1.582807, 3.794344, 16.315592], [1.582807, 3.794344, 19.221295], [4.127718, 3.955885, 10.504186], [4.127718, 3.955885, 13.409889], [4.127718, 3.955885, 16.315592], [4.127718, 3.955885, 19.221295], [-1.217142, 7.866552, 13.409889], [-1.217142, 7.866552, 16.315592], [-1.217142, 7.866552, 19.221295], [1.327769, 8.028093, 10.504186], [1.327769, 8.028093, 13.409889], [1.327769, 8.028093, 16.315592], [1.327769, 8.028093, 19.221295], [-1.339145, 11.752691, 13.409889], [-1.339145, 11.752691, 16.315592], [-1.339145, 11.752691, 19.221295], [2.937984, 3.986078, 11.957038], [2.937984, 3.986078, 14.862741], [2.937984, 3.986078, 17.768444], [-0.027408, 7.836359, 11.957038], [-0.027408, 7.836359, 14.862741], [-0.027408, 7.836359, 17.768444], [-0.027408, 7.836359, 0.0], [1.377422, 1.822298, 10.504186], [1.377422, 1.822298, 13.409889], [1.377422, 1.822298, 16.315592], [1.377422, 1.822298, 19.221295], [1.533154, 10.000139, 13.409889], [1.533154, 10.000139, 16.315592], [1.533154, 10.000139, 19.221295], [4.321988, 1.064567, 11.957038], [4.321988, 1.064567, 14.862741], [4.321988, 1.064567, 17.768444], [-1.411413, 10.75787, 11.957038], [-1.411413, 10.75787, 14.862741], [-1.411413, 10.75787, 17.768444], [-1.411413, 10.75787, 0.0], [0.005454, 4.833261, 10.504186], [0.005454, 4.833261, 13.409889], [0.005454, 4.833261, 16.315592], [0.005454, 4.833261, 19.221295], [2.905122, 6.989176, 13.409889], [2.905122, 6.989176, 16.315592], [2.905122, 6.989176, 19.221295]]}, "structure_after_relaxing_A": {"symbols": ["O", "O", "O", "O", "O", "O", "O", "O", "O", "O", "O", "O", "O", "O", "O", "O", "O", "O", "O", "O", "O", "O", "O", "O", "O", "O", "O", "O", "O", "O", "O", "O", "O", "O", "O", "O", "O", "O", "O", "O", "O", "O", "In", "In", "In", "In", "Al", "Al", "Al", "Al", "Al", "Al", "Al", "Al", "Al", "Al", "Al", "Al", "Al", "Al", "Al", "Al", "Al", "Ga", "Ga", "Ga", "Ga", "Ga", "Ga", "Ga", "O", "O", "O", "O", "O", "O", "O", "O", "O", "O", "O", "O", "O", "O", "O", "O", "O", "O", "O", "O", "O", "O", "O", "O", "O", "O", "O", "O", "O", "O", "O", "O", "O", "O", "O", "O", "O", "O", "O", "O", "O", "O", "Al", "Al", "Al", "Al", "Al", "Al", "Al", "Al", "Al", "Al", "Al", "Al", "Al", "Al", "Al", "Al", "Al", "Al", "Al", "Al", "Al", "Ga", "Ga", "Ga", "Ga", "Ga", "Ga", "Ga"], "cell": [[5.743, 0.0, 0.0], [-2.832424, 11.822437, 0.0], [0.0, 0.0, 20.674146]], "positions": [[0.139234, 1.762704, 0.028049], [0.129006, 1.716776, 3.013918], [0.130409, 1.702246, 6.002392], [0.137585, 1.758832, 8.998659], [2.686767, 1.825943, 3.016144], [2.687288, 1.820152, 6.002392], [2.69931, 1.84181, 8.996823], [0.106386, 5.984519, 0.007551], [0.138192, 6.027654, 3.005541], [0.13884, 6.031019, 6.002392], [0.104739, 5.977856, 9.017914], [2.88744, 6.123593, 3.015923], [2.88595, 6.128973, 6.002392], [2.864341, 6.107751, 8.959615], [0.145591, 9.819354, 0.025269], [0.148305, 9.829044, 3.009038], [0.145199, 9.82562, 6.002392], [0.14293, 9.815455, 9.004306], [2.716642, 9.934719, 3.010626], [2.712962, 9.940873, 6.002392], [2.716216, 9.953594, 8.986855], [4.235686, 0.020759, 1.522943], [4.229089, 0.012692, 4.501794], [4.232482, 0.016737, 7.5022], [1.453667, 3.70974, 1.499329], [1.436235, 3.706821, 4.501794], [1.452879, 3.708685, 7.518312], [1.518855, 3.752259, 10.619306], [4.36598, 3.886102, 1.489072], [4.357762, 3.91018, 4.501794], [4.35397, 3.898089, 7.523379], [-1.150573, 7.952119, 1.522235], [-1.152271, 7.953292, 4.501794], [-1.150004, 7.947144, 7.499916], [-1.189108, 7.908129, 10.479641], [1.316769, 8.091968, 1.521086], [1.322707, 8.097132, 4.501794], [1.317508, 8.09236, 7.500952], [-1.388393, 11.675157, 1.524506], [-1.391323, 11.657063, 4.501794], [-1.387972, 11.670841, 7.496537], [-1.365558, 11.701594, 10.468691], [2.971454, 4.011664, -0.027148], [2.95712, 4.003404, 2.994799], [2.949763, 3.999248, 6.002392], [2.972514, 4.008113, 9.055315], [0.001663, 7.913116, 3.010365], [-0.001944, 7.915882, 6.002392], [-0.012098, 7.883439, 9.003861], [1.289029, 1.724636, 1.526166], [1.277611, 1.702987, 4.501794], [1.287146, 1.722841, 7.492341], [1.524833, 10.000969, 1.520838], [1.529037, 9.999212, 4.501794], [1.526725, 9.997145, 7.500727], [1.529061, 9.996719, 10.473878], [4.289362, 0.976642, 0.042463], [4.271319, 0.961355, 3.015679], [4.270187, 0.948864, 6.002392], [4.287477, 0.970254, 8.986977], [-1.431537, 10.723584, 3.009921], [-1.432675, 10.725604, 6.002392], [-1.426163, 10.733889, 8.989612], [0.075696, 4.951251, 1.51786], [0.06874, 4.96871, 4.501794], [0.072882, 4.953495, 7.495772], [2.941647, 7.190545, 1.53153], [2.94219, 7.177803, 4.501794], [2.940928, 7.183814, 7.492497], [2.919626, 7.078629, 10.499958], [0.17747, 1.781688, 11.950009], [0.179306, 1.844538, 14.862741], [0.178159, 1.79251, 17.764485], [2.763458, 1.994262, 11.959167], [2.767397, 2.018535, 14.862741], [2.760933, 1.996191, 17.767202], [2.699595, 1.843565, 0.035232], [0.099099, 5.995083, 11.968704], [0.077394, 5.947081, 14.862741], [0.101036, 5.993404, 17.741175], [2.837172, 5.898192, 11.918473], [2.833182, 5.875356, 14.862741], [2.8381, 5.900175, 17.799192], [2.866075, 6.109218, 0.071778], [0.140749, 9.806569, 11.955443], [0.143178, 9.803902, 14.862741], [0.143796, 9.81037, 17.756304], [2.723174, 9.961795, 11.940479], [2.73127, 9.977899, 14.862741], [2.729262, 9.961429, 17.77214], [2.718391, 9.951683, 0.041801], [4.238622, 0.03797, 10.482514], [4.24697, 0.062282, 13.40971], [4.249721, 0.069746, 16.315592], [4.241872, 0.040012, 19.226648], [1.580492, 3.797008, 13.419143], [1.582807, 3.794344, 16.315592], [1.518833, 3.757448, 19.09311], [4.240069, 3.934542, 10.697982], [4.128688, 3.969563, 13.442205], [4.127718, 3.955885, 16.315592], [4.244211, 3.931824, 19.020843], [-1.22192, 7.872652, 13.406801], [-1.217142, 7.866552, 16.315592], [-1.188243, 7.913689, 19.229081], [1.322869, 8.061927, 10.480574], [1.329728, 8.034001, 13.409606], [1.327769, 8.028093, 16.315592], [1.323502, 8.064851, 19.228185], [-1.341383, 11.736061, 13.400707], [-1.339145, 11.752691, 16.315592], [-1.364, 11.704612, 19.238759], [2.935054, 3.972246, 12.015471], [2.937984, 3.986078, 14.862741], [2.932246, 3.975995, 17.714634], [-0.023506, 7.867714, 11.955504], [-0.027408, 7.836359, 14.862741], [-0.019571, 7.864773, 17.759408], [-0.009489, 7.887143, 0.023573], [1.329413, 1.757226, 10.474251], [1.373158, 1.799805, 13.400289], [1.377422, 1.822298, 16.315592], [1.333636, 1.75856, 19.231393], [1.532714, 10.00092, 13.4086], [1.533154, 10.000139, 16.315592], [1.53073, 10.000908, 19.233332], [4.309576, 1.037653, 11.940362], [4.321988, 1.064567, 14.862741], [4.311695, 1.049759, 17.777003], [-1.42121, 10.741806, 11.943427], [-1.411413, 10.75787, 14.862741], [-1.417537, 10.748807, 17.765336], [-1.425455, 10.733311, 0.036781], [0.039607, 4.893565, 10.515862], [0.004381, 4.846903, 13.401471], [0.005454, 4.833261, 16.315592], [0.039197, 4.895043, 19.190908], [2.902936, 6.987191, 13.401478], [2.905122, 6.989176, 16.315592], [2.921148, 7.085281, 19.209463]]}}, "run_times": ["r²SCAN relaxation of a strained layer in the DFT code, 2 runs (20 atoms): 31 to 42 s each on 16 vCPUs (AMD EPYC, Intel Xeon).", "r²SCAN bands and permittivity of a strained layer in the DFT code, 2 runs (20 atoms): 44 to 119 s each on 16 vCPUs (AMD EPYC, Intel Xeon).", "r²SCAN, HSE06, dielectric-dependent hybrid and spin–orbit levels of a strained layer in the DFT code, 2 runs (20 atoms): 92 to 102 s each on 16 vCPUs (Intel Xeon).", "r²SCAN relaxation of the superlattice (140 atoms): 158 s on 16 vCPUs (Intel Xeon)."]}